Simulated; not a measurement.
{"formula": "C15H13Cl4N3Zn", "space_group": "Imm2", "property": "band gap under pressure", "method": {"name": "r²SCAN+rVV10, from cells of slightly less and more volume with the shape and atoms relaxed, at 0 K", "program": "dft", "known_error": "In our tests of r²SCAN on nine mostly stiff crystals without moments, the gap's dE/d ln V was on average 1.0 eV from the measured one and its dE/dP 7 meV per GPa, though a soft crystal's error per GPa can be many times that."}, "notes": ["Its molecules, chains or layers are only weakly bound to one another, so the modulus, and any slope per GPa, is rough.", "The remaining notes are on the crystal's structure and ground state.", "In a crystal of molecules, the gap in r²SCAN+rVV10 was typically 35 to 45% narrower than by G₀W₀ in our tests."], "caution": "Some of these results are doubtful; see the notes after them.", "structure": {"cell": {"a": 6.847, "b": 13.557, "c": 9.363}, "sites": [["N", "2a", 0, 0, 0], ["N", "4d", 0, 0.1577, 0.1603], ["H", "2a", 0, 0, 0.5889], ["H", "4d", 0, 0.0859, 0.1948], ["H", "4d", 0, 0.1584, 0.7226], ["H", "4d", 0, 0.2053, 0.3688], ["H", "4d", 0, 0.2872, 0.8573], ["H", "4d", 0, 0.3833, 0.2962], ["H", "4d", 0, 0.4214, 0.0314], ["Zn", "2b", 0, 0.5, 0.7017], ["C", "2a", 0, 0, 0.7047], ["C", "4d", 0, 0.0849, 0.9283], ["C", "4d", 0, 0.0886, 0.7793], ["C", "4d", 0, 0.1738, 0.0185], ["C", "4d", 0, 0.2289, 0.2585], ["C", "4d", 0, 0.2704, 0.9706], ["C", "4d", 0, 0.3262, 0.2156], ["C", "4d", 0, 0.3464, 0.07], ["Cl", "4c", 0.2388, 0, 0.3514], ["Cl", "4d", 0, 0.356, 0.5801]], "relaxed_in": "r²SCAN+rVV10", "starting_structure": "a measured one from the Crystallography Open Database"}, "values": {"gap_slope_with_pressure_meV_per_GPa": -163, "gap_slope_with_log_volume_eV": 2.3, "least_direct_gap_slope_with_log_volume_eV": 2.3, "hydrostatic_bulk_modulus_GPa": 14.1}, "ground_state": {"method": "r²SCAN+rVV10", "program": "dft", "energy_above_hull_meV_per_atom": 201, "band_gap_eV": 2.39, "magnetic_order": "none"}, "notes_on_the_results": {"notes": ["With 2% less and more volume (steps of 0.02 in ln V), and the shape and atoms relaxed, the pressure changes by +0.30 and −0.26 GPa, which is a bulk modulus of 14.1 GPa. Each 1% of volume changes a by 0.51%, b by 0.32% and c by 0.17%.", "The r²SCAN+rVV10 gap changes by −49 meV when squeezed and by +43 meV when stretched, so dE/d ln V is 2.30 eV and dE/dP is −163.1 meV per GPa.", "The gap stays direct, so the least direct gap has nearly the same slope.", "Its elastic constants didn't settle whether the structure is mechanically stable, and these results are for it with its symmetry kept."]}, "run_times": {"this_property": ["r²SCAN+rVV10 relaxation in a fixed cell, 8 runs (36 atoms, 96 k-points): from 20 s (2 steps) to 45 s (5 steps) on 16 vCPUs (Intel Xeon), summing to 3.9 min.", "r²SCAN+rVV10 single point with band energies, 3 runs (36 atoms, 24 k-points): from 16 s (bands at 37 k-points) to 19 s (bands at 40 k-points) on 16 vCPUs (Intel Xeon), summing to 51 s.", "Together these used 76 vCPU-minutes."]}}